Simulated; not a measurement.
{"material": "amorphous Sr₀.₇Mg₀.₃O₁ on GaN", "family": "amorphous insulators on GaN and silicon carbide", "design": {"channel": "GaN", "host": "Sr", "guest": "Mg", "share": 0.3, "nitrogen": 0}, "what": "one cell of amorphous Sr₀.₇Mg₀.₃O₁", "formula": "Mg16Sr38O54", "method": "Quenched from the melt with the learned potential PET-MAD, which also gave the vibrations, and relaxed with its cell in r²SCAN (our DFT code). The gap with vibrations is from one snapshot, so its difference from the gap at rest is noisy. A gap is at Γ. It passes over one filled level for every 20 anions, and up to as many empty ones that are spread over fewer than ten atoms. Our DFT code is version 0.2.0, and VASP is version 6.6.1, in our patched build r10. PET-MAD gives forces in two ways, as the gradient of its energy and by a quicker direct prediction, which needn't agree with it. This cell was quenched with the gradient, and the glasses in the method's own check against measurements with the direct forces. The optical permittivity is from r²SCAN in VASP.", "check_against_measurements": {"summary": "Barriers for holes were compared with 18 photoemission values from three groups, mostly of simple oxides on GaN. A change of insulator within one group's values was 0.63 eV off, against 1.03 eV for predicting no change, but among the metal oxides alone it was hardly better than predicting no change. Barriers for electrons failed the same check (1.6 eV off, no better than no change), and oxynitrides, the interface's own dipole and the other properties are unchecked.", "properties": {"barrier for holes": {"bar": "missed, with an error in a change of 0.63 eV, where 0.5 was allowed and predicting no change gives 1.03", "least_change_taken_as_resolved": "0.65 eV"}}, "failed": {"barrier for electrons": "an error in a change of 1.63 eV, against a bar of 0.50 and 1.60 for predicting no change"}}, "known_limit": "Against 12 measured cases on GaN and SiC, ten of this method's conduction edges were within about 0.8 eV, as often high as low. MgO's was about 3 eV too low, and that of an oxide of Al and Ti 1.5 eV too high. So a change in the barrier for electrons between insulators was no better than predicting none.", "caveats": ["By our own rule, a cell is partly crystallised if its cations' strongest Bragg peak is over half a perfect crystal's. Glassy ones have 0.15 to 0.4 of it, and some lie between.", "The hybrid's gaps of these glasses can miss those of real films by about 2 eV either way. Silica's is 9.9 eV against a measured 8.9 (Afanas'ev and Stesmans, 2000), and MgO's barriers on GaN are 2.3 eV for holes and 0.1 for electrons, against a measured 1.2 and 2.8 (Supardan and colleagues, 2019)."], "quench_ps": 14.4, "partly_crystallised": false, "density_g_cm3": 4.068, "optical_permittivity_zz": 3.239, "gap_ev": {"r2scan": 2.666, "hse06": 3.606, "dielectric_dependent_pbe0": 4.828, "dielectric_dependent_pbe0_with_vibrations": 4.666}, "cations": {"Mg": {"anions_around": 3.938, "median_bond_angstrom": 1.982}, "Sr": {"anions_around": 5.368, "median_bond_angstrom": 2.525}}, "largest_force_left_ev_angstrom": 0.023, "structure_from_learned_potential": {"lattice_angstrom": [[12.322, 0.0, 0.0], [0.0, 12.322, 0.0], [0.0, 0.0, 12.322]], "sites_fractional": [["O", 0.0336, 0.7906, 0.1599], ["Mg", 0.0656, 0.0693, 0.3322], ["O", 0.1775, 0.5682, 0.8665], ["O", 0.4862, 0.3354, 0.7767], ["Sr", 0.6633, 0.8054, 0.5079], ["Mg", 0.4688, 0.501, 0.4411], ["O", 0.389, 0.5968, 0.9818], ["Sr", 0.0348, 0.1838, 0.0926], ["Mg", 0.1242, 0.9263, 0.0776], ["O", 0.0919, 0.742, 0.5738], ["O", 0.6493, 0.7021, 0.9377], ["Sr", 0.6939, 0.3728, 0.4377], ["Sr", 0.0151, 0.347, 0.3542], ["Sr", 0.7931, 0.1246, 0.1752], ["O", 0.9794, 0.2686, 0.8294], ["O", 0.5092, 0.9001, 0.4584], ["Sr", 0.4417, 0.7859, 0.0299], ["Sr", 0.1809, 0.6856, 0.0286], ["O", 0.2231, 0.2407, 0.0493], ["O", 0.5232, 0.9658, 0.7123], ["O", 0.2702, 0.5613, 0.2027], ["O", 0.7971, 0.7097, 0.1511], ["Sr", 0.6648, 0.0898, 0.6465], ["O", 0.1756, 0.1126, 0.4401], ["O", 0.5274, 0.7434, 0.2338], ["Mg", 0.6729, 0.0484, 0.9607], ["Sr", 0.9092, 0.7917, 0.9886], ["Sr", 0.9229, 0.0241, 0.8505], ["O", 0.7697, 0.9671, 0.5325], ["O", 0.3765, 0.6055, 0.6966], ["O", 0.308, 0.9485, 0.6354], ["O", 0.3423, 0.0735, 0.8766], ["Sr", 0.9561, 0.601, 0.487], ["Sr", 0.1744, 0.9235, 0.5037], ["Sr", 0.3233, 0.232, 0.4297], ["Sr", 0.8414, 0.1462, 0.4431], ["Sr", 0.1987, 0.9348, 0.8157], ["O", 0.5489, 0.9464, 0.9692], ["O", 0.7315, 0.9678, 0.2834], ["O", 0.9579, 0.1727, 0.2803], ["Sr", 0.5586, 0.0659, 0.3481], ["O", 0.7967, 0.9619, 0.0168], ["Mg", 0.2346, 0.4649, 0.3259], ["Sr", 0.2773, 0.4252, 0.0552], ["O", 0.2061, 0.3165, 0.2786], ["O", 0.9791, 0.9679, 0.4189], ["O", 0.1541, 0.0419, 0.201], ["O", 0.3818, 0.1004, 0.2329], ["Sr", 0.4237, 0.7976, 0.6642], ["Mg", 0.8334, 0.9178, 0.3895], ["O", 0.7379, 0.0931, 0.8239], ["Sr", 0.8762, 0.3495, 0.6743], ["Sr", 0.7718, 0.6126, 0.7776], ["Mg", 0.2456, 0.1826, 0.1985], ["O", 0.6406, 0.1765, 0.0469], ["O", 0.6206, 0.7116, 0.6712], ["Sr", 0.3468, 0.4131, 0.6681], ["Sr", 0.6132, 0.3305, 0.176], ["O", 0.6893, 0.2147, 0.3246], ["Mg", 0.5224, 0.6017, 0.621], ["O", 0.0504, 0.004, 0.6969], ["O", 0.8855, 0.5817, 0.9636], ["Sr", 0.4354, 0.1609, 0.0346], ["Sr", 0.0094, 0.4623, 0.8661], ["O", 0.94, 0.5413, 0.691], ["O", 0.4745, 0.1393, 0.5243], ["O", 0.0776, 0.0384, 0.968], ["Sr", 0.047, 0.6988, 0.7607], ["Mg", 0.4431, 0.7849, 0.3694], ["O", 0.5528, 0.4581, 0.5717], ["O", 0.9574, 0.2803, 0.5183], ["Mg", 0.9068, 0.7622, 0.2458], ["O", 0.8391, 0.7551, 0.392], ["O", 0.5597, 0.4683, 0.3208], ["Sr", 0.6689, 0.8612, 0.1351], ["Sr", 0.2488, 0.6271, 0.5253], ["Mg", 0.7403, 0.6219, 0.0295], ["Sr", 0.697, 0.6134, 0.2925], ["Mg", 0.2914, 0.958, 0.2364], ["Mg", 0.4413, 0.9544, 0.852], ["Mg", 0.6148, 0.3646, 0.688], ["O", 0.3235, 0.4439, 0.4616], ["O", 0.4558, 0.6611, 0.479], ["O", 0.2664, 0.8485, 0.1156], ["Sr", 0.6717, 0.8503, 0.8168], ["Mg", 0.4388, 0.9935, 0.5612], ["O", 0.7142, 0.2712, 0.6031], ["O", 0.1172, 0.5535, 0.3913], ["Sr", 0.9357, 0.8841, 0.6053], ["O", 0.2932, 0.8446, 0.3599], ["O", 0.8745, 0.2967, 0.0782], ["Sr", 0.4658, 0.5615, 0.1711], ["Sr", 0.0934, 0.1714, 0.6062], ["Mg", 0.326, 0.6391, 0.8429], ["Sr", 0.5419, 0.4682, 0.9212], ["O", 0.7118, 0.4263, 0.7999], ["O", 0.3611, 0.8062, 0.8493], ["Sr", 0.1777, 0.72, 0.2746], ["Sr", 0.874, 0.4712, 0.1417], ["O", 0.8663, 0.8066, 0.7805], ["O", 0.8463, 0.4848, 0.3447], ["Sr", 0.773, 0.2726, 0.9143], ["Sr", 0.1713, 0.1895, 0.8703], ["Sr", 0.4102, 0.1633, 0.7195], ["O", 0.2447, 0.2532, 0.6908], ["O", 0.0915, 0.8087, 0.9222], ["O", 0.4556, 0.3669, 0.0695], ["O", 0.6788, 0.5022, 0.1077]]}, "structure_after_r2scan": {"lattice_angstrom": [[12.315, 0.103, 0.118], [0.103, 12.278, 0.047], [0.118, 0.047, 12.373]], "sites_fractional": [["O", 0.0328, 0.7968, 0.157], ["Mg", 0.0682, 0.0747, 0.3372], ["O", 0.1814, 0.5553, 0.8747], ["O", 0.4842, 0.3304, 0.7761], ["Sr", 0.665, 0.806, 0.5101], ["Mg", 0.4686, 0.5007, 0.441], ["O", 0.3947, 0.5932, 0.979], ["Sr", 0.0365, 0.1861, 0.098], ["Mg", 0.1246, 0.9321, 0.09], ["O", 0.0904, 0.7429, 0.5744], ["O", 0.6497, 0.7182, 0.9466], ["Sr", 0.6933, 0.3718, 0.4357], ["Sr", 0.0136, 0.3513, 0.3557], ["Sr", 0.7961, 0.1221, 0.1758], ["O", 0.9711, 0.2594, 0.8302], ["O", 0.5102, 0.8995, 0.4565], ["Sr", 0.4493, 0.7815, 0.0263], ["Sr", 0.1848, 0.6906, 0.0269], ["O", 0.223, 0.2415, 0.0493], ["O", 0.5213, 0.965, 0.7118], ["O", 0.2675, 0.5625, 0.199], ["O", 0.7981, 0.7063, 0.1493], ["Sr", 0.6609, 0.0918, 0.6465], ["O", 0.1787, 0.1145, 0.4423], ["O", 0.5282, 0.7424, 0.2312], ["Mg", 0.6724, 0.0506, 0.9602], ["Sr", 0.9116, 0.7949, 0.9817], ["Sr", 0.9246, 0.0443, 0.8529], ["O", 0.7685, 0.9674, 0.5339], ["O", 0.3729, 0.6048, 0.6941], ["O", 0.3064, 0.9473, 0.6348], ["O", 0.3384, 0.073, 0.8766], ["Sr", 0.9547, 0.6047, 0.4861], ["Sr", 0.1753, 0.9246, 0.5041], ["Sr", 0.3258, 0.232, 0.4239], ["Sr", 0.8431, 0.1478, 0.4459], ["Sr", 0.1956, 0.9314, 0.8172], ["O", 0.546, 0.9531, 0.9694], ["O", 0.7392, 0.9623, 0.2811], ["O", 0.9583, 0.1766, 0.2827], ["Sr", 0.5629, 0.0636, 0.3476], ["O", 0.7976, 0.965, 0.0142], ["Mg", 0.2338, 0.4662, 0.3241], ["Sr", 0.2765, 0.4271, 0.0507], ["O", 0.2051, 0.3177, 0.2783], ["O", 0.9809, 0.9729, 0.424], ["O", 0.157, 0.0446, 0.2059], ["O", 0.3846, 0.1005, 0.2333], ["Sr", 0.4242, 0.7971, 0.6671], ["Mg", 0.8383, 0.9182, 0.3924], ["O", 0.7343, 0.096, 0.8219], ["Sr", 0.8741, 0.3469, 0.6748], ["Sr", 0.7722, 0.6111, 0.779], ["Mg", 0.2474, 0.1842, 0.1981], ["O", 0.6429, 0.1771, 0.0498], ["O", 0.621, 0.7078, 0.6719], ["Sr", 0.3464, 0.4123, 0.6661], ["Sr", 0.6113, 0.3288, 0.1775], ["O", 0.6907, 0.2124, 0.3244], ["Mg", 0.5222, 0.6001, 0.62], ["O", 0.0494, 0.0088, 0.7012], ["O", 0.882, 0.5788, 0.9591], ["Sr", 0.4366, 0.1582, 0.0333], ["Sr", 0.009, 0.4542, 0.8689], ["O", 0.9399, 0.5348, 0.6918], ["O", 0.4739, 0.1392, 0.5235], ["O", 0.0759, 0.0357, 0.9748], ["Sr", 0.0475, 0.6876, 0.7583], ["Mg", 0.4455, 0.785, 0.3684], ["O", 0.5511, 0.4558, 0.5711], ["O", 0.9588, 0.2799, 0.5189], ["Mg", 0.9032, 0.7654, 0.241], ["O", 0.8418, 0.7551, 0.391], ["O", 0.5598, 0.4677, 0.3198], ["Sr", 0.6703, 0.8616, 0.1308], ["Sr", 0.2499, 0.6309, 0.5208], ["Mg", 0.7379, 0.6242, 0.0284], ["Sr", 0.6928, 0.6165, 0.2925], ["Mg", 0.2953, 0.9577, 0.237], ["Mg", 0.4395, 0.9541, 0.8535], ["Mg", 0.6136, 0.3631, 0.6872], ["O", 0.3229, 0.4452, 0.4589], ["O", 0.4596, 0.6609, 0.4779], ["O", 0.2672, 0.8502, 0.1165], ["Sr", 0.6746, 0.8552, 0.814], ["Mg", 0.4378, 0.9929, 0.5598], ["O", 0.7151, 0.2703, 0.6006], ["O", 0.1165, 0.5579, 0.3897], ["Sr", 0.9372, 0.8879, 0.6119], ["O", 0.2935, 0.8426, 0.3599], ["O", 0.8775, 0.2988, 0.0758], ["Sr", 0.4647, 0.559, 0.1706], ["Sr", 0.0963, 0.1742, 0.6081], ["Mg", 0.3268, 0.6338, 0.8427], ["Sr", 0.5396, 0.4587, 0.9215], ["O", 0.7081, 0.425, 0.7983], ["O", 0.3612, 0.804, 0.8515], ["Sr", 0.1752, 0.7235, 0.2734], ["Sr", 0.8682, 0.4728, 0.1414], ["O", 0.8652, 0.7983, 0.7767], ["O", 0.8441, 0.4844, 0.3447], ["Sr", 0.7721, 0.2752, 0.917], ["Sr", 0.1716, 0.1869, 0.8742], ["Sr", 0.406, 0.1616, 0.7188], ["O", 0.241, 0.2567, 0.6977], ["O", 0.0917, 0.7969, 0.9085], ["O", 0.4542, 0.3631, 0.0719], ["O", 0.6743, 0.5018, 0.1033]]}, "run_times": ["r²SCAN and HSE06 on the channel's crystal in our DFT code (4 atoms): 11 s on 16 vCPUs (Intel Xeon).", "melt and quench of the insulator on the channel with PET-MAD, 10 runs (291 atoms): 641 to 1,839 s each on 16 vCPUs (AMD EPYC, Intel Xeon).", "r²SCAN relaxation of the stack in our DFT code, 10 runs (381 atoms): 611 to 1,734 s each on 16 vCPUs (AMD EPYC, Intel Xeon).", "melt, quench and vibrations of the glass with PET-MAD, on its energy's gradient, 6 runs (108 atoms): 2,954 to 4,296 s each on 4 vCPUs (AMD EPYC).", "r²SCAN relaxation of the glass in our DFT code, 6 runs (108 atoms): 117 to 418 s each on 16 vCPUs (AMD EPYC, Intel Xeon).", "levels of the glass in our DFT code, once with HSE06 and twice with dielectric-dependent PBE0, 6 runs (108 atoms): 288 to 993 s each on 16 vCPUs (AMD EPYC, Intel Xeon)."]}